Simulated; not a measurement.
{"formula": "AgGeSiP3", "space_group": "Cm", "property": "point defect", "of": {"defect": "Sr on Ag's site"}, "method": {"name": "HSE06 supercell at one k-point, with the atoms held where r²SCAN left them after a search in PBEsol, and corrected for its size", "program": "VASP 6.6.1, with our DFT code for the band gap and the permittivities, our DFT code for the step to the valence-band top, and pydefect 0.10.1 for the correction", "known_error": "Twenty donors' levels were 0.13 eV from measured ones on average, but the eight deeper than 0.1 eV were 0.3 off and the worst 1.2; those tests had no host whose gap r²SCAN closes. Any check of this hybrid's levels against measurement, here or in the notes, used r²SCAN's step from the supercell's highest filled level to the valence-band top. None was repeated with the hybrid's own step, which is used here. That step is calculated in our DFT code, and is taken to be the same in VASP. At its one k-point the perfect supercell has relaxed to a structure that differs by 0.06 Å (root mean square) from the crystal's own cell. The band edges are that cell's, and the supercell's may differ, so the levels' places in the gap are less sure."}, "notes": ["Charges from +1 to −1 were calculated, in a supercell of 54 atoms whose images lie 11.3 Å apart. There, at one mean-value k-point, away from Γ, VASP relaxed eleven defect structures with PBEsol, and then, with r²SCAN, the best at each charge that the defect held. A relaxation stops, often at its first step in the second functional, once it is predicted to gain under 4 meV more in the first or 8 meV in the second, and that gain is counted. One that runs out of steps may have up to 50 meV left. The size correction (after Kumagai and Oba) uses a static permittivity of 12.0 to 12.7 by axis, from our DFT code's perturbation theory with r²SCAN. That functional gives this crystal next to no gap, so the permittivity is a rough one, from a coarse k-mesh that avoids the points of high symmetry, and with the response to a field in HSE06.", "This Sr has its usual valence at a charge of +1, so at −1 the last electrons may be trapped on the host's atoms beside it. Only the nearest neighbours are listed, so longer bonds may be left out."], "caution": "Some of these results are doubtful; see the notes after them.", "structure": {"cell": {"a": 12.743, "b": 3.753, "c": 5.608, "beta": 115.89}, "sites": [["Ag", "2a", 0, 0, 0], ["Ge", "2a", 0.3336, 0, 0.3368], ["Si", "2a", 0.6635, 0, 0.665], ["P", "2a", 0.1735, 0, 0.9139], ["P", "2a", 0.5033, 0, 0.2928], ["P", "2a", 0.8218, 0, 0.5803]], "relaxed_in": "r²SCAN", "starting_structure": "a calculated one from the Open Quantum Materials Database"}, "values": {"host_band_gap_eV": 0.31, "stable_charges": [1, -1], "further_charges_may_be_stable": true, "transition_levels": [{"charges": "+1/-1", "above_valence_band_eV": 0.11, "below_conduction_band_eV": 0.2}]}, "ground_state": {"method": "r²SCAN", "program": "our DFT code", "energy_above_hull_meV_per_atom": 22, "magnetic_order": "none"}, "notes_on_the_results": {"notes": ["VASP then ran HSE06 on three of the defect's structures and on the perfect cell, with the atoms held. Those are the states that were stable in r²SCAN or might become so, and the hybrid hasn't tested any other charge. The valence-band top is the perfect cell's highest level, moved by HSE06's own step from its k-point to the true top, and the gap of 0.3 eV is HSE06's by our DFT code. The step from the perfect cell's highest filled level to the valence-band top is 0.51 eV, by two HSE06 runs in our DFT code on r²SCAN's structures: the perfect supercell at its one k-point, and the crystal's own cell on a k-mesh. Having only one k-point shifts that level, usually downwards through the exact exchange, and counting the step from it cancels that error.", "As the Fermi level rises through the gap, the defect's charge goes from +1 to −1. (+1/−1) lies 0.11 eV above the valence-band top and 0.20 eV below the conduction-band bottom. It takes more than one electron at once, but there the charge 0 lies 0.07 eV higher by a hydrogen-like estimate, so near that a negative U isn't shown.", "Counting from the valence-band top, the study from r²SCAN's energies, in the same gap, has (+1/−1) at 0.10 eV.", "At a charge of +1, it has 4 P at 2.80 to 2.89 Å, where Ag had 4 P at 2.46 to 2.48 Å, and lies 0.7 Å off the site, and one P atom has moved 1.0 Å away from the defect's site. At a charge of −1, it has 5 P at 2.83 to 3.42 Å, 1 Ge at 3.17 Å, 1 Ag at 3.29 Å and 1 Si at 3.38 Å, where Ag had 4 P at 2.46 to 2.48 Å, and lies 1.1 Å off the site, and one P atom has moved 1.5 Å away from the defect's site.", "The level (+1/−1) lies so near the valence-band top that the charge +1 may not be stable.", "The remaining notes are on the crystal's structure and ground state.", "The ground state's bands, in r²SCAN, touch or overlap only slightly, and that functional can close a real gap."]}, "run_times": {"this_property": ["Our DFT code, r²SCAN single point (6 atoms, 72 k-points): 7 s on 4 vCPUs (Intel Xeon Platinum 8375C).", "Our DFT code, HSE06 single point with band energies, 2 runs (6 atoms, 135 k-points): 49 s (bands at 5 k-points) and 71 s (bands at 4 k-points) on 16 vCPUs (AMD EPYC).", "Our DFT code, r²SCAN single point with band energies (6 atoms, 144 k-points, bands at 4 k-points): 8 s on 4 vCPUs (Intel Xeon 6975P-C).", "Our DFT code, r²SCAN DFPT permittivity and Born charges with their ground state (6 atoms, 72 k-points): 14 s on one H100 GPU.", "Our DFT code, HSE06 DFPT permittivity and Born charges with their ground state (6 atoms, 72 k-points): 8.4 min on 16 vCPUs (Intel Xeon 6975P-C).", "Our DFT code, r²SCAN DFPT Γ-point phonons with their ground state (6 atoms, 72 k-points): 19 min on 4 vCPUs (Intel Xeon Platinum 8259CL).", "pydefect, finite-size charge corrections, 12 runs: 2 to 4 s each on 4 vCPUs (AMD EPYC), summing to 32 s.", "Our DFT code, HSE06 single point of the perfect supercell for the step to the valence-band top (54 atoms, 1 k-point): 27 s on 16 vCPUs (Intel Xeon).", "Our DFT code, HSE06 single point with band edges for the step to the valence-band top (6 atoms, 175 k-points): 27 s on 16 vCPUs (Intel Xeon).", "Its runs, timed or not, include those on the perfect crystal, and the semilocal search for the defect's structures."]}}